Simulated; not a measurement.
{"formula": "KLi3Pa2Se6", "space_group": "C2/m", "property": "magnetic ground state among collinear orders", "method": {"name": "r²SCAN+rVV10", "program": "dft", "known_error": "On compounds of Ce, Yb and the actinides in our tests, it told rightly whether a magnet has a net moment or is an antiferromagnet in 29 of 41, and gave moments to 30 of 43 that have no magnetic order. Its competing phases and elements may have used any of our builds. Put on one zero, their energies agreed within 0.13 meV per atom in nine of ten, but about one magnetic run in fifty ended in another state."}, "notes": ["The moments are spins alone, and a site's is that within a sphere whose radius is about 0.4 of its atom's shortest bond.", "The values with spin–orbit coupling rest on a further run, with no atom moved and the spins started along c. All the others leave it out.", "Few compounds of Pa have been made, so a missing competing phase is likelier than usual.", "A partly filled 5f shell has several states in r²SCAN, and a calculation can end in one that is up to 0.1 eV per atom above the lowest, with another gap and another ranking of the magnetic orders.", "The moments on protactinium are the spins alone, without the orbital moment, which opposes the spin and is usually as large or larger. The real moments on protactinium, and their order, may be quite different, or they may vanish.", "The fillings of the 5f orbitals in these states weren't compared, so some of the difference between them may not be a coupling of the spins.", "r²SCAN puts the filled 5f levels of protactinium too high and the empty ones too low, so the real gap may be much wider than r²SCAN's.", "With spin–orbit coupling a gap in r²SCAN+rVV10 is usually too narrow, so it needn't be nearer the real one than the gap without."], "caution": "Some of these results are doubtful; see the notes after them.", "values": {"magnetic_order": "antiferromagnetic", "kind_of_order_is_decided_in_this_method": true, "net_moment_μB_per_formula_unit": 0.0, "site_moments_μB": {"Pa": [0.94, -0.94]}, "with_spin_orbit": {"sizes_of_spin_moments_μB": {"Pa": 0.85}}, "without_it_on_the_same_k_points": {"sizes_of_spin_moments_μB": {"Pa": 0.94}}, "list_of_orders": [{"order": "the ground state's order (spins opposed in all of the Pa–Pa pairs at 4.21 Å, none at 6.70 Å, half at 7.23 Å and none at 7.27 Å)", "energy_meV_per_magnetic_atom": -97}, {"order": "spins opposed in all of the Pa–Pa pairs at 4.21 Å, none at 6.70 Å, half at 7.23 Å and all at 7.27 Å", "energy_meV_per_magnetic_atom": -97}, {"order": "spins opposed in all of the Pa–Pa pairs at 4.21 Å, all at 6.70 Å, half at 7.23 Å and none at 7.27 Å", "energy_meV_per_magnetic_atom": -97}, {"order": "spins opposed in all of the Pa–Pa pairs at 4.21 Å, all at 6.70 Å, half at 7.23 Å and all at 7.27 Å", "energy_meV_per_magnetic_atom": -97}, {"order": "parallel spins", "energy_meV_per_magnetic_atom": 0}]}, "structure": {"cell": {"a": 17.072, "b": 4.21, "c": 8.738, "beta": 99.54}, "sites": [["K", "2a", 0, 0, 0], ["Li", "2c", 0, 0, 0.5], ["Li", "4i", 0.344, 0, 0.2229], ["Pa", "4i", 0.3384, 0, 0.6716], ["Se", "4i", 0.1651, 0, 0.5672], ["Se", "4i", 0.1874, 0, 0.1243], ["Se", "4i", 0.5, 0, 0.7213]], "relaxed_in": "r²SCAN+rVV10", "starting_structure": "a calculated one from the Alexandria database"}, "ground_state": {"method": "r²SCAN+rVV10", "program": "dft", "energy_above_hull_meV_per_atom": 71}, "notes_on_the_results": {"notes": ["By their coarse meshes of k-points, the list's energies can be several meV off.", "The crystal's relaxation moved far from the starting structure.", "Spins are opposed in all of the Pa–Pa pairs at 4.21 Å and in half at 4.42 Å. The spins form (110) layers 1.3 to 2.8 Å apart, two up and two down.", "This is the lowest state found from 13 collinear starts. The list's distances and energies, per Pa, are from rougher runs with fewer k-points, on the structure to which parallel spins first relaxed. With the two compared states relaxed and with the full k-points, this state lies 62 meV per Pa below parallel spins. The list leaves out further states, from −0.2 up. In the list, the state at 0 is a metal.", "The ground state's band edges weren't searched for again with spin–orbit coupling, so its gap with that may be too wide."]}}